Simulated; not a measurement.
{"formula": "NaInW2O8", "space_group": "P2/c", "property": "relaxed structure and formation energy", "method": {"name": "r²SCAN", "program": "our DFT code", "known_error": "On oxides and halides in our tests, it missed measured formation enthalpies by 0.07 eV per atom and volumes by 1% on average. Its competing phases and elements may have used any of our builds. Put on one zero, their energies agreed within 0.13 meV per atom in nine of ten, but about one magnetic run in fifty ended in another state."}, "notes": ["The values with spin–orbit coupling rest on a further run, with no atom moved. All the others leave it out. In our tests on six compounds, our DFT code and VASP differed by 0.01 eV per atom on average in the coupling's effect on the formation energy.", "The hull is built from a list of measured and predicted phases of these elements, in the same method. Most of those were relaxed by a learned potential and then loosely by DFT, which in a few left the potential's cell as it was.", "In our tests the cohesive energies of 22 transition metals missed by 0.4 eV per atom on average, and a compound carries its elements' errors in proportion.", "A label such as O1 counts that element's sites, in the structure's order.", "The formation energy is relative to bcc Na, tetragonal In, bcc W and O₂ molecules.", "Our list of phases has no other structure of this formula, so none was compared.", "In a wide-gap oxide of Ti, V, Nb, Ta, Mo or W, the gap in r²SCAN is typically 0 to 15% below the measured edge of absorption, by our tests."], "structure": {"cell": {"a": 10.077, "b": 5.835, "c": 5.037, "beta": 90.96}, "sites": [["Na", "2e", 0, 0.1829, 0.25], ["In", "2f", 0.5, 0.1859, 0.25], ["W", "4g", 0.2545, 0.3213, 0.7529], ["O", "4g", 0.1405, 0.1298, 0.621], ["O", "4g", 0.1652, 0.4063, 0.059], ["O", "4g", 0.3663, 0.3949, 0.4506], ["O", "4g", 0.3823, 0.1237, 0.8959]], "relaxed_in": "r²SCAN", "before_relaxation": {"source": "a measured one from the Crystallography Open Database", "space_group": "P2/c", "cell": {"a": 10.08, "b": 5.81, "c": 5.03, "beta": 90}, "sites": [["Na", "2e", 0, 0.155, 0.25], ["In", "2f", 0.5, 0.1856, 0.25], ["W", "4g", 0.2568, 0.3215, 0.7532], ["O", "4g", 0.143, 0.126, 0.635], ["O", "4g", 0.163, 0.405, 0.061], ["O", "4g", 0.369, 0.399, 0.464], ["O", "4g", 0.38, 0.126, 0.902]]}}, "values": {"formation_energy_eV_per_atom": -2.264, "energy_above_hull_meV_per_atom": 0, "cohesive_energy_eV_per_atom": 5.78, "band_gap_eV": 3.71, "gap_is_direct": false, "least_direct_gap_eV": 3.75, "density_g_per_cm3": 7.1, "volume_Å3_per_atom": 12.34, "magnetic_order": "none", "formation_energy_with_spin_orbit_eV_per_atom": -2.254, "band_gap_with_spin_orbit_eV": 3.69, "least_direct_gap_with_spin_orbit_eV": 3.72, "dimensions_of_bonding": 3, "is_polar": false, "nearest_neighbours_Å": {"W–O": 1.73, "In–O": 2.09, "Na–O": 2.33}, "neighbours": {"Na": "6 O (2 at 2.33, 2 at 2.35 and 2 at 2.41 Å) [NaO₆ octahedron, angles 76 to 112°]", "In": "6 O (2 at 2.09, 2 at 2.16 and 2 at 2.29 Å) [InO₆ octahedron, angles 76 to 109°]", "W": "6 O at 1.73 to 2.23 Å [WO₆ octahedron, uneven bonds, angles 71 to 103°]", "O1": "1 W at 1.73 Å and 2 Na at 2.35 and 2.41 Å", "O2": "2 W at 1.87 and 2.06 Å (113° apart) and 1 Na at 2.33 Å", "O3": "2 W at 1.96 and 2.23 Å and 1 In at 2.09 Å", "O4": "1 W at 1.86 Å and 2 In at 2.16 and 2.29 Å"}, "shortest_distances_of_other_pairs_Å": {"W–W": 3.27, "Na–Na": 3.3, "In–In": 3.32, "In–W": 3.58, "Na–W": 3.66}, "lowest_mixture_of_other_formulas": [{"formula": "Na2W4O13", "space_group": "P-1", "share_of_atoms": 0.792, "formation_energy_eV_per_atom": -2.333, "structure_is_from": "the Materials Project"}, {"formula": "In2O3", "space_group": "Ia-3", "share_of_atoms": 0.208, "formation_energy_eV_per_atom": -1.851, "structure_is_from": "the Materials Project"}], "energy_above_that_mixture_meV_per_atom": -31}, "measured": ["Measured at an unlisted temperature: a = 10.080 Å, b = 5.810 Å, c = 5.030 Å and β = 90.00° (Klevtsov and Klevtsova, Journal of Solid State Chemistry 2, 278, 1970; COD 1527647). The relaxed volume is 0.5% larger. In the measured cell, the relaxed fractional coordinates put every atom within 0.17 Å of its measured place.", "Measured: density 7.14 g/cm³ (X-ray density, X-ray diffraction).", "Measured: density 7.13 g/cm³.", "Measured: density 7.01 g/cm³ (single crystal).", "Measured: volume 12.27 Å³/atom (diffraction)."], "notes_on_the_results": {"notes": ["DFT reaches this structure both by itself and after a learned potential has taken the relaxation's first steps. No distortion of lower symmetry was looked for, except any that an order of spins or orbitals brings, so the crystal may be unstable against one.", "Through its 6 O, Na shares edges with 2 Na, and corners with 8 W. Through its 6 O, In shares edges with 2 In, and corners with 8 W. Through its 6 O, W shares edges with 2 W, and corners with 4 Na and 4 In.", "The relaxed crystal is itself among the listed phases, one from the Materials Project, and the Materials Project or the COD lists a sample in its space group.", "No moments survive from a start with parallel spins.", "The band gap is indirect, from a point near k = (0.38, 0, −0.28) to the zone-boundary point k = (0, 0.5, 0). The least direct gap lies at a point near k = (0.4, 0, −0.27). Here k is in the reciprocal axes of the conventional cell."]}, "run_times": {"relaxation_and_ground_state": ["Our DFT code, r²SCAN single point, 3 runs (24 atoms): from 10 s (24 k-points) to 21 s (36 k-points, spin-polarised) on 4 vCPUs (AMD EPYC), summing to 52 s.", "Our DFT code, r²SCAN single point (24 atoms, 140 k-points): 10 s on 16 vCPUs (AMD EPYC).", "Our DFT code, r²SCAN relaxation, 2 runs (24 atoms): 10 s (36 k-points, 6 steps) and 10 s (24 k-points, 7 steps) on 16 vCPUs (AMD EPYC).", "Our DFT code, r²SCAN single point with band energies, 2 runs (24 atoms, 36 k-points): 8 s (bands at 32 k-points) and 17 s (bands at 75 k-points) on 16 vCPUs (AMD EPYC).", "Our DFT code, r²SCAN single point with band energies (24 atoms, 36 k-points, bands at 10 k-points): 13 s on 4 vCPUs (AMD EPYC).", "Our DFT code, r²SCAN+SOC single point with band energies (24 atoms, 24 k-points, bands at 16 k-points): 17 s on 16 vCPUs (AMD EPYC).", "Together these used 24 vCPU-minutes."]}}